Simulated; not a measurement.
{"formula": "Li4VBr6F", "space_group": "Cm", "property": "electric field gradients and quadrupole couplings", "method": {"name": "r²SCAN+U+rVV10 (U = 1 eV on V)", "program": "dft", "known_error": "In our tests on 74 crystals, none a known magnet or with a U, 83 quadrupole couplings lay typically 10% from the measured ones, but small ones can be far off, and in four salts with nearly degenerate d orbitals Fe's Mössbauer splittings were mostly 1.6 to 3 times too large."}, "notes": ["The gradients are for atoms at rest. Vzz is the tensor's principal value of largest size. A coupling is the size of eQVzz/h, for the isotope's tabulated quadrupole moment Q (Stone, IAEA, INDC(NDS)-0833, 2021). A site's number counts its element's sites in the structure's order.", "The gradients are those of the magnetic state, whose order, uneven filling of the orbitals or slight distortion can give a site a gradient or an asymmetry that the structure's symmetry forbids. Where it makes a site's atoms differ, the largest is given. An NQR line leaves out the hyperfine field of that order, which would split it.", "The remaining notes are on the crystal's structure and ground state.", "In our tests on five chlorides and bromides, the gap in r²SCAN with a U was up to 1.5 eV too narrow. We have tested no fluoride, whose gap may be several eV too narrow.", "r²SCAN+U+rVV10 can choose the wrong magnetic order, or give one to a crystal that really has none.", "With a U, an order of the d orbitals can distort a crystal far more than it really does."], "caution": "Some of these results are doubtful; see the notes after them.", "values": {"sites": {"Li1": {"Vzz_1e21_V_per_m2": -0.117, "asymmetry": 0.38, "isotope": "7Li", "quadrupole_coupling_size_MHz": 0.113, "highest_NQR_line_MHz": 0.058}, "Li2": {"Vzz_1e21_V_per_m2": -0.193, "asymmetry": 0.26, "isotope": "7Li", "quadrupole_coupling_size_MHz": 0.187, "highest_NQR_line_MHz": 0.094}, "Li3": {"Vzz_1e21_V_per_m2": -0.169, "asymmetry": 0.08, "isotope": "7Li", "quadrupole_coupling_size_MHz": 0.164, "highest_NQR_line_MHz": 0.082}, "V": {"Vzz_1e21_V_per_m2": 6.91, "asymmetry": 0.57, "isotope": "51V", "quadrupole_coupling_size_MHz": 8.68, "highest_NQR_line_MHz": 1.8}, "Br1": {"Vzz_1e21_V_per_m2": 18.0, "asymmetry": 0.91, "Vzz_axis": "towards a neighbouring V", "isotope": "79Br", "quadrupole_coupling_size_MHz": 134, "highest_NQR_line_MHz": 75.9}, "Br2": {"Vzz_1e21_V_per_m2": 17.3, "asymmetry": 0.55, "Vzz_axis": "towards a neighbouring V", "isotope": "79Br", "quadrupole_coupling_size_MHz": 129, "highest_NQR_line_MHz": 67.7}, "Br3": {"Vzz_1e21_V_per_m2": 18.4, "asymmetry": 0.99, "isotope": "79Br", "quadrupole_coupling_size_MHz": 137, "highest_NQR_line_MHz": 78.9}, "Br4": {"Vzz_1e21_V_per_m2": 17.0, "asymmetry": 0.56, "Vzz_axis": "towards a neighbouring V", "isotope": "79Br", "quadrupole_coupling_size_MHz": 127, "highest_NQR_line_MHz": 66.8}, "F": {"Vzz_1e21_V_per_m2": 1.53, "asymmetry": 0.92}}}, "structure": {"cell": {"a": 12.415, "b": 7.452, "c": 7.339, "beta": 124.62}, "sites": [["Li", "2a", 0, 0, 0], ["Li", "2a", 0.1868, 0, 0.8992], ["Li", "4b", 0.281, 0.1937, 0.3319], ["V", "2a", 0.4509, 0, 0.918], ["Br", "2a", 0.2126, 0, 0.5817], ["Br", "2a", 0.6823, 0, 0.2596], ["Br", "4b", 0.3923, 0.2443, 0.0941], ["Br", "4b", 0.4971, 0.2425, 0.7229], ["F", "2a", 0.1861, 0, 0.1489]], "relaxed_in": "r²SCAN+U+rVV10 (U = 1 eV on V)", "starting_structure": "a calculated one, made by putting other elements into a structure from the Materials Project or the Crystallography Open Database and relaxing it with the learned potential PET-OMat"}, "ground_state": {"method": "r²SCAN+U+rVV10", "program": "dft", "energy_above_hull_meV_per_atom": 61, "magnetic_order": "antiferromagnetic", "kind_of_order_is_decided_in_this_method": false}, "notes_on_the_results": {"notes": ["By Löwdin's projections, Br1's p orbital along the axis of Vzz holds 1.74 electrons, and the two across it 1.91 each on average; Br2's p orbital along the axis of Vzz holds 1.74 electrons, and the two across it 1.91 each on average; Br3's p orbital along the axis of Vzz holds 1.74 electrons, and the two across it 1.91 each on average. These counts move charge from anions to cations, so they compare only between sites with like neighbours, and to about 0.03 electron. In our tests an imbalance of under 0.2 electron followed the gradient poorly.", "Where the asymmetry is near 1, Vzz's sign and axis say little.", "The remaining notes are on the crystal's structure and ground state.", "The crystal's relaxation began in space group F-43m with 12 atoms in the primitive cell, and didn't keep that symmetry.", "The magnetic order is undecided, since the lowest states are too close to rank with confidence. The spins lie 7.2 Å or more apart and hardly couple, so they would be paramagnetic at all but the lowest temperatures.", "The gap depends on the order: in r²SCAN+U+rVV10 and on the same k-points, another state, with a net moment of 2.0 μB per formula unit, has a gap that is 0.15 eV narrower.", "The electrons with a U may settle in several states, and this is the lowest that a search found in this cell."]}, "run_times": {"this_property": ["r²SCAN+U+rVV10 single point with electric field gradients (24 atoms, 72 k-points, spin-polarised): 98 s on 16 vCPUs (Intel Xeon).", "r²SCAN+U+rVV10 single point (24 atoms, 72 k-points, spin-polarised): 3.3 min on 16 vCPUs (Intel Xeon).", "Together these used 79 vCPU-minutes."]}}